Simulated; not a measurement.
{"formula": "C32H22F10N2O6", "space_group": "P-1", "property": "point defect", "of": {"defect": "H vacancy", "site": ["H", "2i", 0.2567, 0.7367, 0.356]}, "method": {"name": "r²SCAN+rVV10 supercell at one k-point, searched from several starting structures in PBEsol, corrected for its size, and set against HSE06's band edges", "program": "VASP 6.6.1, with our DFT code for the band edges and the permittivity, our DFT code for the search for higher spins, and pydefect 0.10.1 for the correction"}, "notes": ["The remaining notes are on the crystal's structure and ground state.", "In a crystal of molecules, the gap in r²SCAN+rVV10 was typically 35 to 45% narrower than by G₀W₀ in our tests."], "caution": "Some of these results are doubtful; see the notes after them.", "values": {"host_band_gap_eV": 3.54, "stable_charges": [1, 0], "further_charges_may_be_stable": true, "transition_levels": [{"charges": "+1/0", "above_valence_band_eV": 0.4, "below_conduction_band_eV": 3.14}], "formation_energy_with_fermi_level_at_valence_band_top_eV": {"+1": 0.62, "0": 1.01}, "formation_energy_with_fermi_level_in_mid_gap_eV": 1.01, "growth_for_these_energies": {"chemical_potentials_from_elements_at_0_K_eV": {"H": -0.64}, "in_equilibrium_with": ["the phases into which the crystal would decompose, in its place", "elemental C", "solid CO₂ from the Materials Project", "solid NH₄(HF)₃F from the Materials Project", "solid NH₄HF₂ from the Materials Project", "solid (H₃O)F from the Materials Project"]}, "unpaired_electrons": {"+1": 0, "0": 1}, "capture_of_a_carrier": {"charge_before": 1, "captures": "electron", "zero_phonon_line_eV": 3.14, "relaxation_energy_eV": 0.22, "mean_phonon_energy_meV": 108, "huang_rhys_factor": null, "classical_barrier_to_nonradiative_capture_eV": null, "emission_peak_if_radiative_eV": 2.92, "emission_width_at_300_K_eV": 0.37}}, "structure": {"cell": {"a": 6.754, "b": 8.223, "c": 13.273, "alpha": 91.39, "beta": 106.18, "gamma": 90.93}, "sites": [["C", "2i", 0.0173, 0.0225, 0.058], ["C", "2i", 0.1556, 0.247, 0.1858], ["C", "2i", 0.1639, 0.1621, 0.2767], ["C", "2i", 0.2057, 0.4133, 0.1925], ["C", "2i", 0.2201, 0.2439, 0.374], ["C", "2i", 0.2364, 0.1508, 0.4716], ["C", "2i", 0.2378, 0.4296, 0.8673], ["C", "2i", 0.2594, 0.4963, 0.2893], ["C", "2i", 0.2653, 0.4104, 0.3795], ["C", "2i", 0.2574, 0.5908, 0.71], ["C", "2i", 0.2859, 0.5798, 0.8182], ["C", "2i", 0.3129, 0.6747, 0.296], ["C", "2i", 0.2942, 0.7344, 0.6652], ["C", "2i", 0.3547, 0.7216, 0.8796], ["C", "2i", 0.3646, 0.8714, 0.7282], ["C", "2i", 0.3961, 0.8647, 0.8357], ["H", "2i", 0.1226, 0.2407, 0.0254], ["H", "2i", 0.1276, 0.0334, 0.272], ["H", "2i", 0.1474, 0.0365, 0.4544], ["H", "2i", 0.184, 0.2215, 0.5295], ["H", "2i", 0.1988, 0.4778, 0.1215], ["H", "2i", 0.1786, 0.207, 0.8428], ["H", "2i", 0.2481, 0.7323, 0.2212], ["H", "2i", 0.2567, 0.7367, 0.356], ["H", "2i", 0.3041, 0.4747, 0.4552], ["H", "2i", 0.3969, 0.1208, 0.5085], ["H", "2i", 0.48, 0.6947, 0.317], ["O", "2i", 0.0287, 0.0744, 0.8822], ["O", "2i", 0.207, 0.4294, 0.9535], ["O", "2i", 0.2301, 0.2968, 0.808], ["N", "2i", 0.1005, 0.1719, 0.085], ["F", "2i", 0.1888, 0.4654, 0.6436], ["F", "2i", 0.2607, 0.7415, 0.5616], ["F", "2i", 0.3851, 0.7245, 0.9829], ["F", "2i", 0.4016, 0.0092, 0.6864], ["F", "2i", 0.4688, 0.9965, 0.8954]], "relaxed_in": "r²SCAN+rVV10", "starting_structure": "a measured one from the Crystallography Open Database"}, "ground_state": {"method": "r²SCAN+rVV10", "program": "our DFT code", "energy_above_hull_meV_per_atom": 299, "magnetic_order": "none"}, "notes_on_the_results": {"notes": ["Charges from +3 to −1 were calculated, in a supercell of 144 atoms whose images lie 10.6 Å apart. There, at one mean-value k-point, away from Γ, VASP relaxed ten defect structures with PBEsol, and then, with r²SCAN+rVV10, the best at each charge that the defect held. A relaxation stops, often at its first step in the second functional, once it is predicted to gain under 4 meV more in the first or 8 meV in the second, and that gain is counted. One that runs out of steps may have up to 50 meV left. The size correction (after Kumagai and Oba) uses a static permittivity of 2.4 to 3.6 by axis. Of three sites it is on the one that is lowest at a charge of +1, by 1.54 and 1.55 eV in PBEsol. Its other charges were started only there, and on another site its levels may differ. Of the eleven sites that H has, only three were calculated.", "Aligned by the mean electrostatic potential, HSE06's valence-band top lies 0.36 eV below r²SCAN+rVV10's, and its conduction-band bottom 0.38 eV above r²SCAN+rVV10's, whose gap is 2.79 eV with the supercell's settings. Unless it is said below, a deep level stays put while those edges move, so its depth changes by that edge's shift.", "No negative state was found to be stable in the gap (though the crossing (0/−1) lies only 0.13 eV inside the conduction band).", "At a charge of +1, one H atom nearby moves 1.3 Å, to lie between two empty sites, and then has 1 C at 1.09 Å. At a charge of 0, with one unpaired electron and 34% of the atoms' spin on one C, one H atom nearby moves 1.3 Å, to lie between two empty sites, and then has 1 C at 1.09 Å.", "By these energies the crystal can't form from F₂, H₂, N₂ and O₂ at 1000 K and 1 bar (−1.09 eV for F, −0.71 eV for H, −1.03 eV for N and −1.10 eV for O), so, of the growths that its competing phases allow, the one that needs the least of those gases is taken, whether or not it is the best. These energies put the crystal 299 meV per atom above its competing phases of other formulas, so it is taken as level with them, which narrows the chemical potentials' range or fixes them.", "Where a closed shell's last filled and first empty orbitals lay close in energy and were at least partly localised, our DFT code relaxed it in r²SCAN+rVV10 both without spin and as a triplet. For the charge of +1, where they lay 0.28 eV apart, the triplet puts a hole into the valence band, and so isn't counted as a state of the defect; its total energy is 0.62 eV higher than the closed shell's. For the charge of −1, where they lay 0.16 eV apart, the triplet puts an electron into the conduction band, and so isn't counted as a state of the defect; its total energy is 0.06 eV lower than the closed shell's. With the true, wider gap the defect might hold such a triplet, so the spin at −1 is unsure in r²SCAN+rVV10. No state with opposed spins and no net moment was sought.", "At a charge of +1 the defect can capture an electron from the conduction-band bottom, which frees 3.14 eV. The atoms then move, by 1.8 amu^½ Å in mass-weighted distance, and give 0.22 eV to phonons, so the emission peaks at 2.92 eV. Of that relaxation, 0.08 eV is the correction for the cell's size, mostly for the ions' polarisation beyond it. The motion and its forces are only those within the cell. By the forces that set off that motion, the phonons' mean energy is 108 meV. That makes the band 0.36 eV wide at half its height in the cold, and 0.37 eV at 300 K. The classical barrier to capture and the Huang–Rhys factor are too sensitive to the small forces that were left on the initial structure to be given. Any error in HSE06's gap passes into these energies. Stiff modes rule the phonons' mean energy, and far softer ones the atoms' motion, so a Huang–Rhys factor made from that energy couldn't be trusted. The electron is taken from its band's edge, though by this method it first traps itself in this crystal, by perhaps 0.39 eV, which would lower the zero-phonon line by as much. In our tests in GaN, this method's emission peaks were 0.15 to 0.9 eV too low.", "A separate search, for the crystal's doping limits, found this defect lower, with a formation energy at the valence-band top of 3.55 eV at a charge of −1, though perhaps on another site. So a stable charge or a level may be missing or wrong here.", "These numbers aren't settled, and are only for information. With the Fermi level at the valence-band top, the formation energy came out at 4.68 eV at a charge of −1.", "No growth is in equilibrium with so unstable a crystal. Its own atoms' chemical potentials are on average 0.30 eV higher than those that are used, and one element's may be many times that, which would shift the formation energies, but not the levels.", "Only the nearest neighbours are listed, so longer bonds may be left out. HSE06 often makes so wide a gap too narrow, by a few tenths of an eV or, in the widest, by over 2 eV, so levels may lie further from one edge or both than is given, and one just inside the true gap may be missed. The edges' error also passes into the formation energies of charged states, and of those with a shallow or localised carrier.", "The remaining notes are on the crystal's structure and ground state.", "Its volume ends 6% smaller than in the measured structure from which it began. The calculation leaves out thermal and zero-point expansion."], "on_the_method": {"known_error": "This sort of defect wasn't checked systematically, but donors' levels deeper than 0.1 eV were 0.4 eV from measured ones on average, and anion vacancies' 0.6 eV; formation energies were 0.5 eV off for Schottky and Frenkel pairs, nearly all in halides, and a like calculation of neutral oxygen vacancies was 0.8 eV off."}}, "run_times": {"this_property": ["Our DFT code, r²SCAN single point, 2 runs (72 atoms): 9 s (18 k-points) and 39 s (72 k-points) on 16 vCPUs (Intel Xeon).", "Our DFT code, r²SCAN single point with band energies, 4 runs (72 atoms): from 25 s (18 k-points, bands at 45 k-points) to 77 s (18 k-points, bands at 95 k-points) on 16 vCPUs (Intel Xeon), summing to 3.1 min.", "Our DFT code, HSE06 single point with band energies (72 atoms, 12 k-points, bands at 2 k-points): 4.4 min on 32 vCPUs (Intel Xeon).", "Our DFT code, r²SCAN DFPT Γ-point phonons, permittivity and Born charges with their ground state (72 atoms, 24 k-points, further k-points of its own for the field's response): 5.8 min on 16 vCPUs (Intel Xeon).", "pydefect, finite-size charge corrections, 12 runs: 2 to 5 s each on 4 vCPUs, summing to 28 s.", "Our DFT code, r²SCAN+rVV10 relaxation of a supercell's atoms, to compare its spins, 4 runs (143 atoms, 1 k-point): from 3.0 min (4 steps) to 24 min (spin-polarised, 11 steps) on 4 vCPUs (Intel Xeon), summing to 44 min.", "Its runs, timed or not, include those on the perfect crystal, and any on an element, but not those behind its hull of competing phases."]}}